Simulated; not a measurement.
{"formula": "SrMgGe", "space_group": "P4/nmm", "property": "relaxed structure and formation energy", "method": {"name": "r²SCAN", "program": "dft", "known_error": "On alloys and other crystals with few anions or none in our tests, it missed measured formation enthalpies by 0.05 eV per atom and volumes by 1.5% on average. Its competing phases and elements may have used one too. Put on one zero, their energies agreed within 0.13 meV per atom in nine of ten, but about one magnetic run in fifty ended in another state."}, "notes": ["A learned potential took the relaxation's first steps, and DFT finished it. No distortion of lower symmetry was looked for, except any that an order of spins or orbitals brings, so the crystal may be unstable against one.", "The hull is built from a list of measured and predicted phases of these elements, in the same method. Most of those were relaxed by a learned potential and then loosely by DFT, which in a few left the potential's cell as it was."], "caution": "Some of these results are doubtful; see the notes after them.", "values": {"formation_energy_eV_per_atom": -0.64, "energy_above_hull_meV_per_atom": 0, "cohesive_energy_eV_per_atom": 3.1, "band_gap_eV": 0.0, "states_at_fermi_level_per_eV_per_atom": 0.019, "unenhanced_sommerfeld_coefficient_mJ_per_K2_per_mol_of_atoms": 0.04, "density_g_per_cm3": 3.9, "volume_Å3_per_atom": 26.16, "magnetic_order": "none", "dimensions_of_bonding": 3, "is_polar": false, "nearest_neighbours_Å": {"Mg–Ge": 2.82, "Sr–Ge": 3.33}, "neighbours": {"Sr": "5 Ge (1 at 3.33 and 4 at 3.35 Å), 4 Mg at 3.44 Å and 4 Sr at 4.02 Å", "Mg": "4 Ge at 2.82 Å, 4 Mg at 3.22 Å and 4 Sr at 3.44 Å", "Ge": "4 Mg at 2.82 Å and 5 Sr (1 at 3.33 and 4 at 3.35 Å)"}, "lowest_mixture_of_other_formulas": [{"formula": "Sr3Mg4Ge4", "space_group": "Immm", "share_of_atoms": 0.765, "formation_energy_eV_per_atom": -0.574, "structure_is_from": "Alexandria"}, {"formula": "Sr2Ge", "space_group": "Pnma", "share_of_atoms": 0.166, "formation_energy_eV_per_atom": -0.649, "structure_is_from": "the Materials Project"}, {"formula": "Sr6Mg23", "space_group": "Fm-3m", "share_of_atoms": 0.07, "formation_energy_eV_per_atom": -0.082, "structure_is_from": "the Materials Project"}], "energy_above_that_mixture_meV_per_atom": -88}, "structure": {"origin_choice": 2, "cell": {"a": 4.555, "c": 7.567}, "sites": [["Sr", "2c", 0.25, 0.25, 0.3406], ["Mg", "2a", 0.75, 0.25, 0], ["Ge", "2c", 0.25, 0.25, 0.7806]], "relaxed_in": "r²SCAN", "before_relaxation": {"source": "a calculated one from the Open Quantum Materials Database", "space_group": "P4/nmm", "origin_choice": 2, "cell": {"a": 4.571, "c": 7.63}, "sites": [["Sr", "2c", 0.25, 0.25, 0.3401], ["Mg", "2a", 0.75, 0.25, 0], ["Ge", "2c", 0.25, 0.25, 0.7783]]}}, "notes_on_the_results": {"notes": ["The states at the Fermi level are averaged over about 0.1 eV. The mesh of k-points doesn't resolve so few, so they and the Sommerfeld coefficient are only rough.", "The formation energy is relative to fcc Sr (ferromagnetic in r²SCAN, unlike the real metal; the moments lower it by about 8 meV per atom), hcp Mg and diamond Ge.", "Another structure of this formula, one from the Materials Project in space group Pnma, lies 12 meV per atom above the crystal.", "The relaxed crystal is itself among the listed phases, one built by analogy with a form of BaMgGe.", "No moments survive from a start with parallel spins.", "It has no gap, as the valence and conduction bands overlap, by at least 0.04 eV.", "Its bands, in r²SCAN, touch or overlap only slightly, and that functional can close a real gap."]}, "run_times": {"relaxation_and_ground_state": ["The learned potential PET-MAD, first guess at the structure, which DFT may not use (6 atoms): 18 s on 4 vCPUs (AMD EPYC).", "r²SCAN single point, 4 runs (6 atoms): from 6 s (192 k-points, light settings) to 9 s (192 k-points, spin-polarised, light settings) on 4 vCPUs (AMD EPYC), summing to 31 s.", "r²SCAN relaxation (6 atoms, 256 k-points, 4 steps): 11 s on 4 vCPUs (AMD EPYC).", "r²SCAN single point with band energies, 3 runs (6 atoms, 294 k-points): from 6 s (bands at 7 k-points) to 14 s (bands at 129 k-points) on 4 vCPUs (AMD EPYC), summing to 26 s.", "r²SCAN single point with band energies (6 atoms, 294 k-points, bands at 442 k-points): 14 s on 16 vCPUs (AMD EPYC).", "Together these used 9.5 vCPU-minutes."]}}